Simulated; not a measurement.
{"formula": "C11H16O2", "space_group": "P2_1", "property": "relaxed structure and formation energy", "method": {"name": "r²SCAN+rVV10", "program": "dft", "known_error": "On molecular and organic crystals with hydrogen in our tests, none with a Hubbard U, it put 14 formation energies 0.1 eV per atom below their measured enthalpies, and made volumes 5% too small, on average. Its competing phases and elements may have used any of our builds. Put on one zero, their energies agreed within 0.13 meV per atom in nine of ten, but about one magnetic run in fifty ended in another state."}, "notes": ["The hull is built from a list of measured and predicted phases of these elements, in the same method. Most of those were relaxed by a learned potential and then loosely by DFT, which in a few left the potential's cell as it was.", "The formation energy leaves out zero-point energy, which matters with so much hydrogen.", "The cohesive energy is relative to free atoms, and not to free molecules.", "An organic compound can lie far above the hull and still keep, since its bonds change only over high barriers.", "The groups are judged by their atoms' distances, and leave out bonds to metals.", "A label such as C1 counts that element's sites, in the structure's order.", "The formation energy is relative to graphite, H₂ molecules and O₂ molecules.", "Our list of phases has no other structure of this formula, so none was compared.", "In a crystal of molecules, the gap in r²SCAN+rVV10 was typically 35 to 45% narrower than by G₀W₀ in our tests."], "values": {"formation_energy_eV_per_atom": -0.204, "energy_above_hull_meV_per_atom": 150, "cohesive_energy_eV_per_atom": 4.61, "band_gap_eV": 3.51, "gap_is_direct": false, "least_direct_gap_eV": 3.56, "density_g_per_cm3": 1.3, "volume_Å3_per_atom": 7.94, "magnetic_order": "none", "covalent_groups_of_non_metals_per_formula_unit": {"C11H16O2": 1}, "dimensions_of_bonding": 0, "is_polar": true, "nearest_neighbours_Å": {"C–H": 1.09, "C–O": 1.22}, "neighbours": {"C1": "3 H at 1.09 Å and 1 C at 1.54 Å", "C2, C3, C9, C10 and C11": "2 H at 1.09 to 1.10 Å (106 to 108° apart) and 2 C at 1.50 to 1.55 Å (C–C–C 111 to 116°)", "C4": "1 H at 1.09 Å and 3 C (1 at 1.52, 1 at 1.53 and 1 at 1.54 Å)", "C5 and C6": "1 O at 1.22 Å and 2 C at 1.48 to 1.52 Å", "C7 and C8": "1 H at 1.09 Å and 2 C at 1.34 to 1.50 Å (C–C–C 125 to 126°)", "H1, H2, H3, H4, H5, H6, H7, H8, H9, H10, H11, H12, H13, H14, H15 and H16": "1 C at 1.09 to 1.10 Å", "O1 and O2": "1 C at 1.22 Å"}, "lowest_mixture_of_other_formulas": [{"formula": "CH4", "space_group": "I-43m", "share_of_atoms": 0.517, "formation_energy_eV_per_atom": -0.258, "structure_is_from": "the Materials Project"}, {"formula": "C", "share_of_atoms": 0.276}, {"formula": "H2O", "space_group": "R-3", "share_of_atoms": 0.207, "formation_energy_eV_per_atom": -1.067, "structure_is_from": "the Materials Project"}], "energy_above_that_mixture_meV_per_atom": 150}, "structure": {"cell": {"a": 5.294, "b": 7.099, "c": 12.258, "beta": 91.19}, "sites": [["C", "2a", 0.0282, 0, 0.1108], ["C", "2a", 0.071, 0.2342, 0.4202], ["C", "2a", 0.1297, 0.0374, 0.3731], ["C", "2a", 0.194, 0.1433, 0.1733], ["C", "2a", 0.2768, 0.549, 0.2753], ["C", "2a", 0.2964, 0.0446, 0.2748], ["C", "2a", 0.3095, 0.3426, 0.4403], ["C", "2a", 0.4031, 0.4767, 0.3759], ["C", "2a", 0.401, 0.2177, 0.1], ["C", "2a", 0.4416, 0.555, 0.1765], ["C", "2a", 0.4267, 0.8683, 0.8499], ["H", "2a", 0.0255, 0.7109, 0.503], ["H", "2a", 0.0493, 0.4687, 0.6493], ["H", "2a", 0.0456, 0.566, 0.9639], ["H", "2a", 0.0577, 0.8106, 0.6343], ["H", "2a", 0.0709, 0.2582, 0.1984], ["H", "2a", 0.1301, 0.4512, 0.8413], ["H", "2a", 0.1411, 0.8781, 0.0878], ["H", "2a", 0.227, 0.951, 0.4343], ["H", "2a", 0.2754, 0.8993, 0.9066], ["H", "2a", 0.3271, 0.6043, 0.1071], ["H", "2a", 0.3103, 0.2732, 0.0254], ["H", "2a", 0.3342, 0.8132, 0.776], ["H", "2a", 0.4267, 0.2951, 0.5089], ["H", "2a", 0.4122, 0.1607, 0.8059], ["H", "2a", 0.4046, 0.0268, 0.61], ["H", "2a", 0.4839, 0.5977, 0.9248], ["O", "2a", 0.0561, 0.6005, 0.2729], ["O", "2a", 0.5028, 0.9684, 0.2761]], "relaxed_in": "r²SCAN+rVV10", "before_relaxation": {"source": "a measured one from the Crystallography Open Database", "space_group": "P2_1", "cell": {"a": 5.36, "b": 7.312, "c": 12.538, "beta": 90.21}, "sites": [["C", "2a", 0.0409, 0, 0.1118], ["C", "2a", 0.0672, 0.2289, 0.417], ["C", "2a", 0.13, 0.0384, 0.3707], ["C", "2a", 0.1933, 0.143, 0.1741], ["C", "2a", 0.2608, 0.5436, 0.2783], ["C", "2a", 0.2963, 0.0482, 0.2735], ["C", "2a", 0.2984, 0.3383, 0.437], ["C", "2a", 0.3866, 0.4722, 0.376], ["C", "2a", 0.3977, 0.2234, 0.1035], ["C", "2a", 0.4214, 0.5514, 0.18], ["C", "2a", 0.4412, 0.8731, 0.8467], ["H", "2a", 0.0231, 0.7142, 0.5167], ["H", "2a", 0.0239, 0.4767, 0.6484], ["H", "2a", 0.0322, 0.5562, 0.95], ["H", "2a", 0.0397, 0.7942, 0.6326], ["H", "2a", 0.0815, 0.2418, 0.1964], ["H", "2a", 0.0887, 0.4525, 0.8434], ["H", "2a", 0.1484, 0.902, 0.09], ["H", "2a", 0.2124, 0.9661, 0.4253], ["H", "2a", 0.3063, 0.9012, 0.8953], ["H", "2a", 0.3171, 0.5846, 0.1197], ["H", "2a", 0.3197, 0.2727, 0.0397], ["H", "2a", 0.3671, 0.8255, 0.7817], ["H", "2a", 0.3894, 0.3099, 0.498], ["H", "2a", 0.456, 0.1478, 0.8107], ["H", "2a", 0.4624, 0.0251, 0.6042], ["H", "2a", 0.4935, 0.6246, 0.9188], ["O", "2a", 0.0446, 0.5937, 0.2784], ["O", "2a", 0.4999, 0.9766, 0.2732]]}}, "measured": ["Measured at 150 K: a = 5.360 Å, b = 7.312 Å, c = 12.538 Å and β = 90.21° (Mato et al., Journal of the American Chemical Society, 2019; COD 4127471). The relaxed volume is 6.3% smaller. In the measured cell, the relaxed fractional coordinates put every atom but H within 0.12 Å of its measured place, and every H within 0.32 Å. A measured place of H is often rough, above all where it was found with X-rays, which hardly see H and put it too near the atom that it is bonded to."], "notes_on_the_results": {"notes": ["DFT reaches this structure both by itself and after a learned potential has taken the relaxation's first steps. No distortion of lower symmetry was looked for, except any that an order of spins or orbitals brings, so the crystal may be unstable against one.", "Its volume ends 6% smaller than in the measured structure from which it began. The calculation leaves out thermal and zero-point expansion.", "The strongest bonds, judged by their lengths, form separate C₁₁H₁₆O₂ groups, and the shortest contact between those is H–H at 2.19 Å. Between atoms other than H it is C–O at 3.19 Å.", "No moments survive from a start with parallel spins.", "The band gap is indirect, from the zone-boundary point k = (0.5, 0, −0.5) to a point near k = (0.5, 0.43, 0). The least direct gap lies at a point near k = (0.46, 0.37, −0.06). Here k is in the reciprocal axes of the conventional cell."]}, "run_times": {"relaxation_and_ground_state": ["The learned potential PET-MAD, first guess at the structure, which DFT may not use (58 atoms): 29 s on 4 vCPUs (Intel Xeon).", "r²SCAN+rVV10 single point, 2 runs (58 atoms, 24 k-points, spin-polarised): 15 to 19 s each on 16 vCPUs (Intel Xeon).", "r²SCAN+rVV10 relaxation, 4 runs (58 atoms): from 17 s (18 k-points, 7 steps) to 37 s (24 k-points, 13 steps) on 16 vCPUs (Intel Xeon), summing to 99 s.", "r²SCAN+rVV10 single point with band energies, 3 runs (58 atoms, 24 k-points): from 17 s (bands at 31 k-points) to 23 s (bands at 75 k-points) on 16 vCPUs (Intel Xeon), summing to 58 s.", "Together these used 53 vCPU-minutes."]}}